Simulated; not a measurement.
{"film": "Ir", "face": "Ir(111)", "precursor": "Ir(CH2CHCH2)(CO)3", "co_reactants": ["(CH3)2NNH2"], "about": "A calculated cycle of thermal atomic layer deposition (ALD), in growth on one face of the film itself, so it says nothing of nucleation on another material. Its values are calculated, and use a measurement only where they say so. The precursor and the process may never have been tried, and volatility wasn't calculated. * marks an adsorbed species, (g) a gas and (s) a solid. Formulas show which atoms are joined, and no multiple bonds.", "caveat": "In rev-vdW-DF2's tests of this slab with Cl, CO and an adatom, a finer k-mesh than the energies' moved an energy of adsorption by up to 0.02 eV (1.0%), a wider cell (where the site was the same) by 0.05 eV (2.3%), and more held layers by 0.06 eV (2.9%), where the percentages are of those energies' mean size.", "series": ["Thermal ALD on Ir(111) with (CH3)2NNH2, in which the metal's precursor changes", "Thermal ALD on Ir(111) from Ir(CH2CHCH2)(CO)3, in which the co-reactant changes", "Thermal ALD from Ir(CH2CHCH2)(CO)3 and (CH3)2NNH2, in which the film or its face changes"], "method": {"slab": "The slab was cut from the crystal at rev-vdW-DF2's lattice (a = 3.859 Å), and is 11.1 Å thick, with its lowest 67% of atoms held.", "dft": "Plane-wave PAW DFT in our DFT code. Each adsorbed fragment and each step was calculated alone on a slab about 11 to 14 Å wide. Learned potentials proposed poses and paths, and rev-vdW-DF2 gave the structures and the adsorbates' harmonic vibrations. r²SCAN+rVV10, optB88-vdW and RPBE are single points on those. optB88-vdW is close kin to rev-vdW-DF2, so their agreement shows little. RPBE has no dispersion, and can leave a molecule unbound on those structures, which acts as a false barrier to its landing, so its kinetics means little for bulky precursors.", "network": "The steps were listed by rule: the loss of each ligand, the scissions of small fragments, chosen transfers of H and of ligands, and the ways to volatile products. A step outside that list may be faster. A metal complex or silane that any of our cycles doses is taken only in the pose in which it lands, even where a step makes it on the face. Some have a form that is lower by 0.2 to about 2 eV, so such a step can be far too slow. A larger ligand breaks down only by the one or two routes that a rough search with the learned potential PET-MAD found easiest, and takes H in one order. That choice matters: for one Ru precursor, adding other cycles' carbon fragments cut the growth 7 to 600 times, and the precursor's own deposition thousands of times.", "rates": "Harmonic transition-state theory, on the adsorbates' own modes less a saddle's lowest, with those under 50 cm⁻¹ raised to that, and ideal gases with their full entropy. There's no tunnelling, and equivalent paths count once. Diffusion and a molecule's landing in its adsorbed state are assumed to have no barrier. An atom joins or leaves a solid, with no barrier, as a bare adatom. On a flat face a lone one usually lies well above the solid, so the last ligand may leave more easily at a real step or island. A metal atom can also do so with one of the face's O, as at a kink, and in a further run with one halogen. Either can give etching, which may or may not be real. Where DFT's layers of a compound film's own elements, or of Al or Zn, gather into islands, atoms also pass straight between those and the solids, which can speed etching as well as growth, though a step's values are a lone adatom's. Other atoms first have to leave theirs.", "simulation": "Our own mean-field rate equations, with 15 sites a nm² and nothing fitted to measurements, ran from the clean face for up to 100 cycles. Residues can go on building up for thousands, so even a growth that isn't marked as still changing may later fall, or stop. By-products never return, one with a metal, Si or B but no C or H leaves no faster than its vapour pressure in that functional allows (where it isn't also a reactant, and the calculated solids and 100 Pa of O2 can make it up; RPBE's is often many powers of ten above the others', and can give false etching), and the face keeps its structure. In a cycle, residues stay on top and block the face, and a solid that their chemical potentials favour is only noted. The precursor was also run by itself, on the steps that all its cycles on this face share, and once more with its metal's carbides, nitrides, oxides and phosphides free to grow and one atomic layer of the film within reach. Any carbon of its own can also become graphite, with no barrier, in a third such run, and in no other. In those three its own O, and its N except on a nitride, are crowded as its other fragments are. No other solid has a surface of its own, so the model can miss the growth of an oxide that ends a real window. The cycles ended sooner only where they repeated exactly, or were very slow to integrate. Any others are marked as still changing if their deposit varied by over 5% plus 0.005 atoms a nm² in the last 30, unless they swing. A swing's mean can depend on the time steps. Bare foreign adatoms that are under 1e-20 a site name no solid, unless the face also holds islands of them, or bare carbon chains.", "crowding": "A fragment's binding weakens as in DFT's layers of it, or of one with the same two or more atoms other than H, and steeply beyond the densest, which a small cell can make too sharp for a large ligand. Any other, and NH3, is raised by the layer's spreading pressure times its van der Waals footprint, and if it's volatile by at most its binding. Any attraction in DFT's layers is left out, unless single atoms gather into islands. A gas with a calculated vapour pressure counts as volatile above 1e-4 Pa, a sharp switch that can itself start or stop the growth. Only this cycle's own layers lend their curves, so another cycle on this face may crowd the same fragment differently. A molecule that may lie on top of the layer takes almost no room, so one that evaporates slowly can pile up past a layer. A metal complex's saddle is raised as its reactants are, and any other by the mean of its two sides. There are no hydrogen bonds between unlike species, so NH3 and H2O are hindered too much. In 5678 of our rev-vdW-DF2 calculations of a fragment or a saddle in a layer of another, made after this rule was chosen, the mean rise was 0.52 eV, and 0.80 eV by this rule, whose mean error was 0.50 eV (77% of the rises' mean size). 40% of those layers were of O, CO, Cl or F, and 75% on pure metals. A full layer can jam, since a step's products need their whole size in it, which can give a false lack of growth. Growth can be very sensitive to those sizes: making one residue 7% smaller cut one cycle's a hundredfold, and giving fragments that differ only in H their own sizes, in place of one, moved some onsets by over 200 K, in several functionals alike. The model also assumes that H crowds only H, that bare metal atoms crowd only each other, that a co-reactant's own O, N, halogen, Si, B, Al or Zn species crowd only each other (but for O beside a halide or oxide precursor), and that all the rest crowd each other. In DFT's layers those groups do crowd each other. The assumption stands in for a real layer's defects and for reactions on top of it, so the groups' amounts can add up to more than a real face holds. One further run has a single group. Where a layer was calculated in two cells, and its lone fragment binds more strongly in the wider one than in the narrower, that gain is left out, as is any smaller repulsion."}, "checks_against_measurements": ["This model missed our pass mark against published processes (70% of each outcome right, and temperatures within 50 K, better than guessing their median and 75% in order). So did an earlier version, whose cases guided its changes. It ran at its own doses, on flat faces, and is fitted to no case, but wasn't built blind to any. Growth counted, self-limited or not, at any temperature that the paper tried, unless one foreign solid stayed favoured. The figures are rev-vdW-DF2's. Its new cases are too few for a pass. Of 6 processes that grew the metal, it grew it in 3, but all of those are just old cases with one more dose. In 6 that grew an oxide or a nitride, it grew no metal, but nothing else either. For 7 precursors, its temperatures of decomposition were a mean 219 K from the published ones (42% of the absolute temperature; +162 K with its sign), or 120 K (23%; +40 K) if their carbon can become graphite, against 85 K for guessing their median. Many of the published ones are only upper bounds, and one is disputed. On the old cases, which are no test of the changes, it grew the metal in 19 of the 24 that did (RPBE in 4, and rev-vdW-DF2 in 2 if every adsorbate crowds every other), and wrongly in 3 of the 11 that didn't. It was off by 78 K (16%; +58 K) in 18 lowest reported temperatures of growth, against 47 K for guessing, and by 267 K (50%; +255 K) in 8 of decomposition, or 126 K (24%; +37 K) with graphite, against 86 K. Temperatures outside 50 to 650 °C count as those ends, and without graphite 9 of the 15 precursors didn't decompose below 650 °C. Most of the processes that grew the metal burn the ligands of Ru, Rh or Ir, and none confirms the model's growth from a chloride, or of a silicide or an aluminide.", "Against the tabulated enthalpies of 26 whole reactions of 12 precursors (halides, carbonyls and RuO₄), for each molecule of precursor, the mean absolute error was 1.57 eV (47% of the mean size) in rev-vdW-DF2, 1.59 (47%) in r²SCAN+rVV10, 1.94 (57%) in optB88-vdW and 1.76 (52%) in RPBE. Every one was too far uphill in every method, so the methods' spread doesn't show this error. VASP repeated three of them in all but RPBE, and was a further 0.05 to 0.36 eV uphill (2% to 13% of the error). In rev-vdW-DF2, 93 differences between them of over 0.3 eV (5.1 on average) were 15% off, and 95% had the right sign. So rev-vdW-DF2 missed our pass mark (0.5 eV and 15%). For 3 that burn two precursors' ligands, the mean absolute error was 5.53 eV (8.9% of the mean size) in rev-vdW-DF2, 4.46 (7.1%) in r²SCAN+rVV10, 5.67 (9.1%) in optB88-vdW and 4.88 (7.8%) in RPBE. So rev-vdW-DF2 missed our pass mark (the same).", "Against 15 barriers of small molecules on Ru, Rh, Ir and NiAl, derived from measurements (three are those of functionals that match molecular beams, one of them RPBE), the mean absolute error was 0.41 eV (46% of the mean size) in rev-vdW-DF2, 0.50 (55%) in r²SCAN+rVV10, 0.35 (39%) in optB88-vdW and 0.16 (18%) in RPBE. On average rev-vdW-DF2 put the 7 from the gas 0.56 eV (77%) too low, the 5 splittings on the surface 0.29 eV (31%) too low and the 3 recombinations 0.28 eV (22%) too high. In rev-vdW-DF2, 29 differences between them of over 0.2 eV (0.87 on average) were 58% off, and 86% had the right sign. So rev-vdW-DF2 missed our pass mark (0.2 eV and 25%, with differences under 50% off and 85% right in sign). RPBE met it. Trends between faces are barely tested. No measured case had a halogen, a precursor or a large ligand, or was on Mo or a silicide.", "Against 9 binding energies of H, O and small molecules on Ru, Rh and Ir, derived from measurements, the mean absolute error was 0.33 eV (29% of the mean size) in rev-vdW-DF2, 0.49 (43%) in r²SCAN+rVV10, 0.33 (29%) in optB88-vdW and 0.29 (25%) in RPBE. In rev-vdW-DF2, all of them were too strong. RPBE's error is mostly that of NH₃ and two alkanes, which it binds too weakly or not at all. So rev-vdW-DF2 missed our pass mark (0.2 eV and 25%, with differences under 50% off and 85% right in sign). Trends between faces are barely tested. No measured case had a halogen, a precursor or a large ligand, or was on Mo or a compound."], "this_network": {"fragments": 86, "steps": {"with a saddle": 145, "with an estimated top": 1}, "layers": 17}, "how_steps_are_given": "Each functional's list is the reaction energy and the barrier (electronic, in eV), and log10 of the rate constant per second at 200, 300 and 400 °C. All are for the bare face, and count from reactants that lie apart, so crowding changes them. A rate is the constant times each reactant's coverage, and a landing's is for one site at its dose's pressure. The bonds and the prefactor are rev-vdW-DF2's, and the prefactor goes with the electronic barrier at 300 °C. The lists of fastest steps rank only scissions, chosen transfers and desorption, and not additions or most other reverse steps, which may be faster.", "cycle": {"simulation": "rev-vdW-DF2's at 250 °C", "outcome": "self-limited growth, with solid C favoured", "its last cycle's balance for each Ir atom, to two figures, without traces but with side reactions, which an endless supply of gas can make huge": "Ir(CH2CHCH2)(CO)3(g) + 16 (CH3)2NNH2(g) → Ir(s) + 0.23 CH2CCH2(g) + 14 CH3NCH2(g) + 0.33 C2H2(g) + 5.5 HCN(g) + 3 CO(g) + 18 H2(g) + 3.1 N2(g) + 6.8 NH3(g)", "doubt": "On a real face they may stay, or react in another way.", "route": "One closed route along that cycle's net flows, for one unit of Ir. Others run beside it, so its net reaction needn't be the balance.", "net": {"reaction": "Ir(CH2CHCH2)(CO)3(g) + 3 (CH3)2NNH2(g) → Ir(s) + 3 CH3NCH2(g) + 3 HCN(g) + 3 CO(g) + 11/2 H2(g)", "electronic energy, and free energy at 200, 300 and 400 °C with each gas at 1 bar, in eV": {"rev-vdW-DF2": [7.33, -1.45, -2.92, -4.41], "r²SCAN+rVV10": [8.29, -0.48, -1.96, -3.45], "optB88-vdW": [6.81, -1.96, -3.44, -4.93], "RPBE": [6.05, -2.72, -4.2, -5.69]}, "agreement": "The functionals agree on the sign at 300 °C, where they differ by up to 2.24 eV, or 72% of its mean size.", "by_other_methods": {"about": "Enthalpy at 298 K, partly from measurement. The gases and the solid's free atoms are in each method, in Gaussians, with rev-vdW-DF2's vibrations. The atoms condense by their elements' measured enthalpies of sublimation (CRC Handbook, 2000), and a compound forms from its elements in rev-vdW-DF2. It has no spin–orbit coupling, whose lowering of a heavy atom would put deposition further downhill. No rate or simulation uses it. Against the tabulated enthalpies of 12 reductions of gaseous halides and oxides by H₂, the mean absolute error was 0.46 eV (20% of the mean size) in ωB97M-V, 0.55 (23%) in ωB97M(2) and 0.35 (15%) in CCSD(T). So ωB97M-V missed our pass mark (0.5 eV and 15%). On the 26 reactions by which the slabs' methods were checked, the mean absolute error was 0.72 eV (21% of the mean size) in ωB97M-V, 0.85 (25%) in ωB97M(2) and 0.32 (9.4%) in CCSD(T). On the 3 that burn ligands, the mean absolute error was 1.68 eV (2.7% of the mean size) in ωB97M-V, 1.68 (2.7%) in ωB97M(2) and 0.32 (2.1%) in CCSD(T) (on the 1 that gave a value). No scored case had Rh or Ir.", "enthalpy_at_25_°C_eV": {"CCSD(T)": 4.57, "ωB97M-V": 4.98, "ωB97M(2)": 5.56}}}, "doses": [{"dose": "Ir(CH2CHCH2)(CO)3", "sum": "Ir(CH2CHCH2)(CO)3(g) → Ir(s) + CHCHC* + 3 CO(g) + 3/2 H2(g)", "steps": [{"step": "Ir(CH2CHCH2)(CO)3(g) → Ir(CH2CHCH2)(CO)3*", "rev-vdW-DF2": [-3.91, 0.0, 3.7, 3.6, 3.6], "r²SCAN+rVV10": [-4.57, 0.0, 3.7, 3.6, 3.6], "optB88-vdW": [-3.78, 0.0, 3.7, 3.6, 3.6], "RPBE": [-1.8, 0.0, 3.7, 3.6, 3.6]}, {"step": "Ir(CH2CHCH2)(CO)3* → Ir(CH2CHCH)(CO)3* + H*", "rev-vdW-DF2": [0.03, 0.66, 7.8, 8.8, 9.5], "r²SCAN+rVV10": [-0.03, 0.59, 8.5, 9.4, 10.0], "optB88-vdW": [0.04, 0.77, 6.6, 7.8, 8.6], "RPBE": [0.11, 0.83, 6.0, 7.2, 8.2], "bonds_at_the_saddle": "C–H 1.47 Å", "log10_prefactor": 14.5}, {"step": "Ir(CH2CHCH)(CO)3* → Ir(CO)3* + CH2CHCH*", "rev-vdW-DF2": [-0.57, 0.0, 13.0, 13.1, 13.1], "r²SCAN+rVV10": [-0.59, 0.0, 13.0, 13.1, 13.1], "optB88-vdW": [-0.56, 0.04, 12.9, 12.9, 12.9], "RPBE": [-0.81, 0.0, 13.0, 13.1, 13.1], "bonds_at_the_saddle": "Ir–C 2.36 Å", "log10_prefactor": 13.1}, {"step": "Ir(CO)3* → Ir(CO)2* + CO*", "rev-vdW-DF2": [-0.28, 0.08, 12.1, 12.2, 12.3], "r²SCAN+rVV10": [-0.33, 0.08, 12.0, 12.2, 12.3], "optB88-vdW": [-0.31, 0.05, 12.4, 12.5, 12.6], "RPBE": [-0.39, 0.05, 12.4, 12.5, 12.6], "bonds_at_the_saddle": "Ir–C 2.45 Å", "log10_prefactor": 12.9}, {"step": "Ir(CO)2* → Ir(CO)* + CO*", "rev-vdW-DF2": [-0.04, 0.29, 9.3, 9.8, 10.2], "r²SCAN+rVV10": [-0.11, 0.22, 10.0, 10.4, 10.7], "optB88-vdW": [-0.03, 0.3, 9.2, 9.7, 10.1], "RPBE": [0.04, 0.43, 7.8, 8.6, 9.2], "bonds_at_the_saddle": "Ir–C 2.98 Å", "log10_prefactor": 12.4}, {"step": "CH2CHCH* → CH2CHC* + H*", "rev-vdW-DF2": [-0.2, 0.31, 10.7, 11.1, 11.4], "r²SCAN+rVV10": [-0.25, 0.27, 11.2, 11.5, 11.8], "optB88-vdW": [-0.16, 0.38, 10.0, 10.6, 11.0], "RPBE": [-0.17, 0.35, 10.4, 10.9, 11.2], "bonds_at_the_saddle": "C–H 1.50 Å", "log10_prefactor": 13.9}, {"step": "CH2CHC* → CHCHC* + H*", "rev-vdW-DF2": [0.11, 0.71, 6.8, 7.9, 8.7], "r²SCAN+rVV10": [0.0, 0.63, 7.6, 8.6, 9.3], "optB88-vdW": [0.18, 0.81, 5.6, 7.0, 7.9], "RPBE": [0.2, 0.8, 5.8, 7.1, 8.0], "bonds_at_the_saddle": "C–H 1.46 Å", "log10_prefactor": 14.1}, {"step": "Ir(CO)* → Ir* + CO*", "rev-vdW-DF2": [0.11, 0.48, 7.4, 8.2, 8.8], "r²SCAN+rVV10": [0.08, 0.45, 7.6, 8.4, 9.0], "optB88-vdW": [0.12, 0.52, 6.9, 7.9, 8.5], "RPBE": [0.26, 0.73, 4.7, 6.0, 7.0], "bonds_at_the_saddle": "Ir–C 2.27 Å", "log10_prefactor": 12.4}, {"step": "CO* → CO(g)", "times": "3", "rev-vdW-DF2": [2.18, 2.18, -6.5, -2.7, 0.0], "r²SCAN+rVV10": [2.43, 2.43, -9.2, -4.8, -1.8], "optB88-vdW": [2.13, 2.13, -6.0, -2.3, 0.4], "RPBE": [1.8, 1.8, -2.5, 0.7, 2.9], "log10_prefactor": 16.5}, {"step": "2 H* → H2*", "times": "3/2", "rev-vdW-DF2": [0.96, 1.01, 4.0, 6.0, 7.3], "r²SCAN+rVV10": [1.18, 1.19, 2.2, 4.4, 6.0], "optB88-vdW": [0.88, 0.95, 4.7, 6.5, 7.8], "RPBE": [0.77, 0.93, 4.9, 6.7, 7.9], "bonds_at_the_saddle": "H–H 0.76 Å", "log10_prefactor": 14.9}, {"step": "H2* → H2(g)", "times": "3/2", "rev-vdW-DF2": [0.05, 0.05, 11.1, 11.0, 11.0], "r²SCAN+rVV10": [0.06, 0.06, 11.0, 10.9, 10.9], "optB88-vdW": [0.06, 0.06, 11.0, 10.9, 10.9], "RPBE": [-0.02, 0.0, 11.8, 11.6, 11.5], "log10_prefactor": 11.4}, {"step": "Ir* → Ir(s)", "reaction_energy_eV": {"rev-vdW-DF2": -1.83, "r²SCAN+rVV10": -1.93, "optB88-vdW": -1.73, "RPBE": -1.72}}]}, {"dose": "(CH3)2NNH2", "sum": "3 (CH3)2NNH2(g) + CHCHC* → 3 CH3NCH2(g) + 3 HCN(g) + 4 H2(g)", "steps": [{"step": "(CH3)2NNH2(g) → (CH3)2NNH2*", "times": "3", "rev-vdW-DF2": [-1.85, 0.0, 5.0, 5.0, 4.9], "r²SCAN+rVV10": [-2.19, 0.0, 5.0, 5.0, 4.9], "optB88-vdW": [-1.83, 0.0, 5.0, 5.0, 4.9], "RPBE": [-0.47, 0.0, 3.8, 3.1, 2.7]}, {"step": "(CH3)2NNH2* → N(CH3)2* + NH2*", "times": "3", "rev-vdW-DF2": [-0.88, 0.2, 11.5, 11.8, 12.0], "r²SCAN+rVV10": [-0.96, 0.29, 10.6, 11.0, 11.3], "optB88-vdW": [-0.86, 0.17, 11.9, 12.1, 12.2], "RPBE": [-0.81, 0.2, 11.5, 11.8, 12.0], "bonds_at_the_saddle": "N–N 1.90 Å", "log10_prefactor": 13.5}, {"step": "N(CH3)2* → CH3NCH2* + H*", "times": "3", "rev-vdW-DF2": [-0.54, 0.39, 9.7, 10.3, 10.7], "r²SCAN+rVV10": [-0.6, 0.35, 10.1, 10.6, 10.9], "optB88-vdW": [-0.48, 0.48, 8.7, 9.5, 10.0], "RPBE": [-0.46, 0.46, 8.9, 9.6, 10.1], "bonds_at_the_saddle": "C–H 1.40 Å", "log10_prefactor": 13.6}, {"step": "CH3NCH2* → CH3NCH2(g)", "times": "3", "rev-vdW-DF2": [1.98, 1.98, -1.9, 1.6, 4.1], "r²SCAN+rVV10": [2.27, 2.27, -4.9, -0.9, 1.9], "optB88-vdW": [1.9, 1.9, -1.1, 2.3, 4.6], "RPBE": [0.85, 0.85, 10.2, 11.6, 12.6], "log10_prefactor": 19.0}, {"step": "CHCHC* → CHC* + CH*", "rev-vdW-DF2": [0.0, 1.27, 0.6, 2.9, 4.5], "r²SCAN+rVV10": [-0.08, 1.32, 0.2, 2.5, 4.1], "optB88-vdW": [0.05, 1.3, 0.4, 2.7, 4.3], "RPBE": [0.01, 1.29, 0.5, 2.8, 4.4], "bonds_at_the_saddle": "C–C 2.00 Å", "log10_prefactor": 14.1}, {"step": "NH2* → NH* + H*", "times": "3", "rev-vdW-DF2": [-0.21, 1.04, 3.8, 5.5, 6.6], "r²SCAN+rVV10": [-0.25, 1.05, 3.7, 5.4, 6.6], "optB88-vdW": [-0.19, 1.1, 3.2, 5.0, 6.2], "RPBE": [-0.15, 1.13, 2.9, 4.7, 6.0], "bonds_at_the_saddle": "N–H 1.36 Å", "log10_prefactor": 14.6}, {"step": "NH* → H* + N*", "times": "3", "rev-vdW-DF2": [0.21, 1.19, 2.1, 4.1, 5.5], "r²SCAN+rVV10": [0.14, 1.21, 2.0, 4.0, 5.4], "optB88-vdW": [0.23, 1.24, 1.6, 3.7, 5.1], "RPBE": [0.23, 1.2, 2.1, 4.1, 5.5], "bonds_at_the_saddle": "N–H 1.41 Å", "log10_prefactor": 14.6}, {"step": "CHC* + H* → C2H2*", "rev-vdW-DF2": [-0.56, 0.78, 5.0, 6.4, 7.4], "r²SCAN+rVV10": [-0.46, 0.82, 4.5, 6.0, 7.1], "optB88-vdW": [-0.61, 0.83, 4.4, 5.9, 7.0], "RPBE": [-0.61, 0.81, 4.7, 6.1, 7.1], "bonds_at_the_saddle": "C–H 1.48 Å", "log10_prefactor": 13.2}, {"step": "C2H2* → 2 CH*", "rev-vdW-DF2": [-0.63, 0.63, 6.7, 7.7, 8.5], "r²SCAN+rVV10": [-0.71, 0.61, 6.9, 7.9, 8.7], "optB88-vdW": [-0.56, 0.67, 6.2, 7.4, 8.2], "RPBE": [-0.58, 0.66, 6.4, 7.5, 8.3], "bonds_at_the_saddle": "C–C 2.33 Å", "log10_prefactor": 13.3}, {"step": "CH* + N* → HCN*", "times": "3", "rev-vdW-DF2": [0.89, 1.75, -5.2, -1.9, 0.4], "r²SCAN+rVV10": [0.99, 1.85, -6.3, -2.8, -0.4], "optB88-vdW": [0.82, 1.75, -5.2, -2.0, 0.3], "RPBE": [0.8, 1.7, -4.7, -1.5, 0.7], "bonds_at_the_saddle": "C–N 1.71 Å", "log10_prefactor": 13.5}, {"step": "HCN* → HCN(g)", "times": "3", "rev-vdW-DF2": [1.42, 1.42, 2.4, 5.0, 6.7], "r²SCAN+rVV10": [1.67, 1.67, -0.2, 2.8, 4.9], "optB88-vdW": [1.27, 1.27, 3.9, 6.2, 7.8], "RPBE": [0.67, 0.67, 10.3, 11.5, 12.3], "log10_prefactor": 17.4}, {"step": "2 H* → H2*", "times": "4", "values": "as above"}, {"step": "H2* → H2(g)", "times": "4", "values": "as above"}]}]}, "competing_reactions": {"fastest_steps_of_each_reactant_and_ligand": {"Ir(CH2CHCH2)(CO)3*": [{"step": "Ir(CH2CHCH2)(CO)3* → Ir(CH2CHCH2)(CO)2* + CO*", "rev-vdW-DF2": [-0.74, 0.07, 12.3, 12.5, 12.6], "r²SCAN+rVV10": [-0.82, 0.09, 12.2, 12.3, 12.4], "optB88-vdW": [-0.81, 0.05, 12.5, 12.6, 12.7], "RPBE": [-1.06, 0.0, 13.0, 13.1, 13.1], "bonds_at_the_saddle": "Ir–O 2.81 Å", "log10_prefactor": 13.1}, {"step": "Ir(CH2CHCH2)(CO)3* → Ir(CH2CCH2)(CO)3* + H*", "rev-vdW-DF2": [-0.28, 0.44, 10.2, 10.7, 11.2], "r²SCAN+rVV10": [-0.32, 0.4, 10.6, 11.1, 11.5], "optB88-vdW": [-0.25, 0.51, 9.4, 10.1, 10.6], "RPBE": [-0.18, 0.52, 9.3, 10.0, 10.6], "bonds_at_the_saddle": "C–H 1.44 Å", "log10_prefactor": 14.6}, {"step": "Ir(CH2CHCH2)(CO)3* → Ir(CH2CHCH)(CO)3* + H*", "values": "as above"}, {"step": "Ir(CH2CHCH2)(CO)3* → Ir(CH2CHCH2)(CO)3(g)", "rev-vdW-DF2": [3.91, 3.91, -20.9, -13.8, -8.8], "r²SCAN+rVV10": [4.57, 4.57, -27.9, -19.6, -13.7], "optB88-vdW": [3.78, 3.78, -19.6, -12.7, -7.8], "RPBE": [1.8, 1.8, 1.6, 4.8, 7.0], "log10_prefactor": 20.6}], "(CH3)2NNH2*": [{"step": "(CH3)2NNH2* → N(CH3)2* + NH2*", "values": "as above"}, {"step": "(CH3)2NNH2* → CH3N(CH2)NH2* + H*", "rev-vdW-DF2": [-0.43, 0.74, 7.0, 8.1, 8.9], "r²SCAN+rVV10": [-0.52, 0.77, 6.7, 7.9, 8.7], "optB88-vdW": [-0.35, 0.8, 6.3, 7.6, 8.4], "RPBE": [-0.29, 0.68, 7.5, 8.6, 9.3], "bonds_at_the_saddle": "C–H 1.52 Å", "log10_prefactor": 14.6}, {"step": "(CH3)2NNH2* → (CH3)2NNH2(g)", "rev-vdW-DF2": [1.85, 1.85, -0.4, 2.8, 5.0], "r²SCAN+rVV10": [2.19, 2.19, -4.1, -0.2, 2.4], "optB88-vdW": [1.83, 1.83, -0.2, 3.0, 5.2], "RPBE": [0.47, 0.47, 13.0, 13.1, 13.1], "log10_prefactor": 19.0}], "CH2CHCH2*": [{"step": "CH2CHCH2* → CH2CCH2* + H*", "rev-vdW-DF2": [-0.05, 0.4, 9.6, 10.1, 10.5], "r²SCAN+rVV10": [-0.11, 0.35, 10.1, 10.6, 10.9], "optB88-vdW": [0.02, 0.51, 8.5, 9.2, 9.7], "RPBE": [0.02, 0.49, 8.7, 9.4, 9.8], "bonds_at_the_saddle": "C–H 1.49 Å", "log10_prefactor": 13.6}, {"step": "CH2CHCH2* → CH2CHCH* + H*", "rev-vdW-DF2": [-0.1, 0.47, 8.6, 9.2, 9.7], "r²SCAN+rVV10": [-0.18, 0.43, 9.0, 9.6, 10.0], "optB88-vdW": [-0.02, 0.59, 7.3, 8.2, 8.8], "RPBE": [-0.01, 0.57, 7.5, 8.3, 8.9], "bonds_at_the_saddle": "C–H 1.47 Å", "log10_prefactor": 13.3}], "CO*": [{"step": "CO* → CO(g)", "values": "as above"}, {"step": "CO* → C* + O*", "rev-vdW-DF2": [1.25, 3.12, -20.5, -14.8, -10.8], "r²SCAN+rVV10": [1.18, 3.24, -21.8, -15.9, -11.8], "optB88-vdW": [1.36, 3.23, -21.7, -15.8, -11.7], "RPBE": [1.66, 3.49, -24.5, -18.1, -13.6], "bonds_at_the_saddle": "C–O 1.82 Å", "log10_prefactor": 12.6}]}, "the_precursor_alone": {"about": "One dose and purge of the precursor on the clean face at 400 °C, in rev-vdW-DF2's simulation.", "gases_given_off_less_taken_up_per_nm2": {"CO(g)": 3800, "C2H2(g)": 1600, "Ir(CH2CHCH2)(CO)3(g)": -1300, "H2(g)": 1200, "CH2CCH2(g)": 240, "C2H4(g)": 0.15}, "left_on_each_nm2": {"CHCHC*": 2.7, "C*": 0.86, "C2*": 0.42}, "one_of_its_routes": "Ir(CH2CHCH2)(CO)3(g) → Ir(s) + 3/2 C2H2(g) + 3 CO(g) + H2(g)", "steps": [{"step": "Ir(CH2CHCH2)(CO)3(g) → Ir(CH2CHCH2)(CO)3*", "values": "as above"}, {"step": "Ir(CH2CHCH2)(CO)3* → Ir(CH2CHCH2)(CO)2* + CO*, with no saddle by assumption", "note": "Many starts of Ir(CH2CHCH2)(CO)3* fell apart as they relaxed on the learned potential PET-MAD, so the simulation lets it split and rejoin with no saddle, beside any path that has one. DFT didn't test that.", "reaction_energy_eV": {"rev-vdW-DF2": -0.74, "r²SCAN+rVV10": -0.82, "optB88-vdW": -0.81, "RPBE": -1.06}}, {"step": "Ir(CH2CHCH2)(CO)2* → Ir(CH2CHCH2)(CO)* + CO*", "rev-vdW-DF2": [-0.3, 0.28, 10.2, 10.7, 11.1], "r²SCAN+rVV10": [-0.33, 0.27, 10.3, 10.8, 11.1], "optB88-vdW": [-0.31, 0.24, 10.5, 11.0, 11.3], "RPBE": [-0.46, 0.19, 11.1, 11.5, 11.7], "bonds_at_the_saddle": "Ir–C 3.12 Å", "log10_prefactor": 13.2}, {"step": "Ir(CH2CHCH2)(CO)* → Ir(CH2CHCH2)* + CO*", "rev-vdW-DF2": [-0.16, 0.22, 10.5, 10.9, 11.2], "r²SCAN+rVV10": [-0.19, 0.19, 10.8, 11.2, 11.4], "optB88-vdW": [-0.18, 0.19, 10.7, 11.1, 11.3], "RPBE": [-0.32, 0.18, 10.9, 11.2, 11.4], "bonds_at_the_saddle": "Ir–C 2.68 Å", "log10_prefactor": 12.8}, {"step": "Ir(CH2CHCH2)* → Ir(CH2CHCH)* + H*", "rev-vdW-DF2": [0.27, 0.88, 4.0, 5.5, 6.5], "r²SCAN+rVV10": [0.2, 0.84, 4.5, 5.8, 6.8], "optB88-vdW": [0.33, 0.98, 3.0, 4.6, 5.7], "RPBE": [0.59, 1.18, 0.8, 2.8, 4.2], "bonds_at_the_saddle": "C–H 1.45 Å", "log10_prefactor": 13.2}, {"step": "Ir(CH2CHCH)* → Ir* + CH2CHCH*", "rev-vdW-DF2": [0.17, 0.84, 3.4, 4.9, 6.0], "r²SCAN+rVV10": [0.16, 0.88, 3.0, 4.6, 5.7], "optB88-vdW": [0.22, 0.88, 3.0, 4.6, 5.7], "RPBE": [0.46, 1.17, 0.0, 2.1, 3.6], "bonds_at_the_saddle": "Ir–C 2.78 Å", "log10_prefactor": 12.3}, {"step": "CH2CHCH* → CH2CHC* + H*", "values": "as above"}, {"step": "CH2CHC* → CHCHC* + H*", "values": "as above"}, {"step": "CHCHC* → CHC* + CH*", "values": "as above"}, {"step": "CHC* + H* → C2H2*", "values": "as above"}, {"step": "CO* → CO(g)", "times": "3", "values": "as above"}, {"step": "2 CH* → C2H2*", "times": "1/2", "rev-vdW-DF2": [0.63, 1.26, -0.6, 1.8, 3.5], "r²SCAN+rVV10": [0.71, 1.31, -1.2, 1.3, 3.0], "optB88-vdW": [0.56, 1.23, -0.3, 2.0, 3.6], "RPBE": [0.58, 1.23, -0.3, 2.0, 3.6], "bonds_at_the_saddle": "C–C 2.33 Å", "log10_prefactor": 12.9}, {"step": "C2H2* → C2H2(g)", "times": "3/2", "rev-vdW-DF2": [3.06, 3.06, -14.7, -9.2, -5.3], "r²SCAN+rVV10": [3.38, 3.38, -18.1, -12.0, -7.7], "optB88-vdW": [2.89, 2.89, -13.0, -7.7, -4.0], "RPBE": [2.31, 2.31, -6.8, -2.6, 0.3], "log10_prefactor": 17.7}, {"step": "2 H* → H2*", "values": "as above"}, {"step": "H2* → H2(g)", "values": "as above"}, {"step": "Ir* → Ir(s)", "values": "as above"}]}, "by_thermodynamics": {"about": "Each reactant's most favourable overall reaction by itself or with the film, whatever its rate, among the calculated solids and this network's gases, by rev-vdW-DF2's free energy at 300 °C.", "Ir(CH2CHCH2)(CO)3": {"reaction": "Ir(CH2CHCH2)(CO)3(g) → Ir(s) + 13/4 C(s) + 3/2 CO2(g) + 5/4 CH4(g)", "electronic energy, and free energy at 200, 300 and 400 °C with each gas at 1 bar, in eV": {"rev-vdW-DF2": [-3.53, -4.22, -4.36, -4.49], "r²SCAN+rVV10": [-3.64, -4.33, -4.47, -4.6], "optB88-vdW": [-3.45, -4.14, -4.28, -4.41], "RPBE": [-2.73, -3.43, -3.56, -3.69]}, "agreement": "The functionals agree on the sign at 300 °C, where they differ by up to 0.91 eV, or 22% of its mean size."}, "(CH3)2NNH2": {"reaction": "(CH3)2NNH2(g) → N2(g) + 2 CH4(g)", "electronic energy, and free energy at 200, 300 and 400 °C with each gas at 1 bar, in eV": {"rev-vdW-DF2": [-1.71, -3.26, -3.54, -3.81], "r²SCAN+rVV10": [-1.76, -3.32, -3.59, -3.87], "optB88-vdW": [-1.83, -3.38, -3.66, -3.94], "RPBE": [-2.3, -3.86, -4.13, -4.41]}, "agreement": "The functionals agree on the sign at 300 °C, where they differ by up to 0.59 eV, or 16% of its mean size."}}, "decomposition_in_the_gas": {"method": "Single points in Gaussian bases in our DFT code, on PBE0-D3(BJ) structures, for the single steps that a search with the learned potential OrbMol-v2 found likeliest. Saddles have transition-state theory's rates, and bonds that break without one a ceiling, from rejoining at every collision. Surfaces, chains and routes of several steps aren't counted, and can be far faster. Against 5 measured rates of silanes' and aluminium alkyls' eliminations at high pressure, the rates were off by a mean factor of 18.1 in ωB97M-V, 19.8 in PBE0-D3(BJ) and 86.0 in r²SCAN-D4. So ωB97M-V missed our pass mark (tenfold, with differences under 50% off and 85% right in sign). No transition metal's rate was checked, nor the slowing at low pressure. These rates aren't in the simulation.", "Ir(CH2CHCH2)(CO)3": {"fastest_at_400_°C": "Ir(CH2CHCH2)(CO)3 → Ir(CH2CHCH2)(CO)2 + CO", "log10 of a ceiling on the calculated channels' forward rate per second at 200, 300 and 400 °C": {"ωB97M-V": [6.3, 6.6, 6.7], "PBE0-D3(BJ)": [5.6, 6.2, 6.6], "r²SCAN-D4": [5.3, 6.1, 6.5], "ωB97M(2)": [5.9, 6.4, 6.7], "CCSD(T)": [6.3, 6.7, 6.7]}}, "(CH3)2NNH2": {"fastest_at_400_°C": "(CH3)2NNH2 → N(CH3)2 + NH2", "log10 of a ceiling on the calculated channels' forward rate per second at 200, 300 and 400 °C": {"ωB97M-V": [-9.6, -4.9, -1.7], "PBE0-D3(BJ)": [-8.5, -4.0, -1.1], "r²SCAN-D4": [-6.3, -2.5, 0.1], "ωB97M(2)": [-10.2, -5.3, -2.0], "CCSD(T)": [-9.4, -4.7, -1.6]}}}}, "simulated_growth": {"about": "Simulated every 25 °C. Growth is the metal's atoms a nm² in the last cycle, and counts from 0.15. It's unlimited, as in chemical vapour deposition, if it's over 30 or if a dose of the precursor by itself still deposits over a quarter as much after 200 to 1,900 s of it, on the shared steps, which lack any traps or routes that this cycle's add. That deposit may then still be changing, by tenfold or more. What one reactant deposits otherwise is named at about that share, and etching is a net loss of the metal. Such rates assume an endless supply of gas. Self-limited growth needn't be saturated, since the cycle may clear the residues that stop a reactant by itself. A window is where growth is self-limited, the metal's share of the deposit is within 9 at.% of the film's, the precursor doesn't go on depositing with its residues, and no foreign solid is named. One is named only if it's favoured at the end of every dose (in unlimited growth, of the precursor's), among the elements and the incomplete set of compounds, nearly all binary, that were calculated. The face also has to hold over one atom a nm² of each of its foreign elements, even if only in whole ligands, so a solid may be favoured within a window too. Of several, the one that gains most for each of its atoms is named, though another may be more stable. All four functionals put every checked deposition from a halide, a carbonyl or RuO4 too far uphill, by about half of its enthalpy's mean size, so a lack of growth, or etching, may be false even where they agree.", "doubt": "The precursor's carbon has no sink in the model's main runs, so any that stays shuts the face, and limits the growth by assumption. A lack of deposition by the precursor alone, or a window's upper end, is therefore no sign that it's stable. In the other limit, if its carbon can also become graphite with no barrier, which may be too easy, the precursor alone first goes on depositing at 75 °C in rev-vdW-DF2. Only thresholds tell the two apart, so it may still rise in step with the dose. ", "rev-vdW-DF2": {"outcomes": {"50 °C": "no growth of Ir, with solid C favoured", "75 °C": "unlimited growth, with solid C favoured", "100 to 200 °C": "no growth of Ir, with solid C favoured", "225 °C": "unlimited growth, with solid C favoured", "275 to 650 °C": "unlimited growth, with solid C favoured"}, "°C": [200, 300, 350, 400], "Ir in a cycle": [0, 0, 1300], "Ir from the precursor alone, with no sink for its carbon": [140, 1300], "Ir from the precursor alone, if its residues can form solids, and its carbon graphite, with no barrier": [1400], "still_changing_in_the_last_cycle": "100 °C", "earlier_cycles_that_did_grow_where_the_last_doesn't,_if_ten_or_more": {"100 °C": 25}, "C left in broken ligands by its first dose": [11, 10], "at_50_°C_where_the_cycles_give_no_growth": {"most_limiting_step": "CO* → CO(g), in the dose and purge of Ir(CH2CHCH2)(CO)3. Its barrier on the bare face is 2.18 eV. Made ten times faster both ways, it raises the growth a few cycles later from 0.019 to 0.052, the most of 12 tried that pile up no residue. Over the last 20 of 200 more cycles the mean growth is 0.045 with that haste, and 0.019 without."}}, "r²SCAN+rVV10": {"outcomes": {"50 to 225 °C": "no growth of Ir, with solid C favoured", "250 °C": "unlimited growth, with solid C favoured", "300 to 650 °C": "unlimited growth, with solid C favoured"}, "°C": [200, 300, 350, 400], "Ir in a cycle": [0, 220], "Ir from the precursor alone, with no sink for its carbon": [5.4, 2.0, 22, 210], "Ir from the precursor alone, if its residues can form solids, and its carbon graphite, with no barrier": [5.5, 110, 220], "still_changing_in_the_last_cycle": "125 to 150 °C", "earlier_cycles_that_did_grow_where_the_last_doesn't,_if_ten_or_more": {"125 °C": 30}, "at_225_°C_where_the_cycles_give_no_growth": {"most_limiting_step": "CHCHC* → CHC* + CH*, in the dose and purge of (CH3)2NNH2. Its barrier on the bare face is 1.32 eV. Made ten times faster both ways, it raises the growth a few cycles later from 0.091 to 0.28, the most of 13 tried that pile up no residue. Over the last 20 of 200 more cycles the mean growth is 0.27 with that haste, and 0.09 without."}}, "optB88-vdW": {"outcomes": {"50 °C": "no growth of Ir, with solid C favoured", "75 °C": "unlimited growth, with solid C favoured", "100 to 200 °C": "no growth of Ir, with solid C favoured", "250 to 650 °C": "unlimited growth, with solid C favoured"}, "°C": [200, 300, 350, 400], "Ir in a cycle": [0, 0.014, 0.15, 180, 1400], "Ir from the precursor alone, with no sink for its carbon": [170, 1400], "Ir from the precursor alone, if its residues can form solids, and its carbon graphite, with no barrier": [1400], "still_changing_in_the_last_cycle": "75 °C", "earlier_cycles_that_did_grow_where_the_last_doesn't,_if_ten_or_more": {"200 °C": 37}, "C left in broken ligands by its first dose": [11, 9.3], "at_50_°C_where_the_cycles_give_no_growth": {"most_limiting_step": "CO* → CO(g), in the dose and purge of Ir(CH2CHCH2)(CO)3. Its barrier on the bare face is 2.13 eV. Made ten times faster both ways, it raises the growth a few cycles later from 0.031 to 0.08, the most of 17 tried that pile up no residue. Over the last 20 of 200 more cycles the mean growth is 0.074 with that haste, and 0.03 without."}}, "RPBE": {"outcomes": {"50 to 150 °C": "no growth of Ir, with solid C favoured", "175 °C": "self-limited growth, with solid C favoured", "200 to 650 °C": "unlimited growth, with solid C favoured"}, "°C": [200, 300, 350, 400], "Ir in a cycle": [0, 0.021, 1.5, 6.0, 38, 320, 1900], "Ir from the precursor alone, with no sink for its carbon": [0, 0, 0.46, 5.9, 41, 340, 1900], "Ir from the precursor alone, if its residues can form solids, and its carbon graphite, with no barrier": [0, 0, 0.48, 6.0, 40, 360, 2300], "C left in broken ligands by its first dose": [0, 0.75, 5.5, 4.4, 4.0], "at_150_°C_where_the_cycles_give_no_growth": {"left_on_each_nm2": {"CHCHC*": 0.21, "N*": 0.099}, "most_limiting_step": "Ir(CH2CHCH2)* → Ir(CH2CCH2)* + H*, in the dose and purge of (CH3)2NNH2. Its barrier on the bare face is 1.42 eV. Made ten times faster both ways, it raises the growth a few cycles later from 0.021 to 0.052, the most of 13 tried that pile up no residue. Over the last 20 of 200 more cycles the mean growth is 0.046 with that haste, and 0.021 without."}}}, "one_simulated_cycle": {"about": "Only the largest amounts are given.", "doses": [{"dose": "Ir(CH2CHCH2)(CO)3", "gases_given_off_less_taken_up": {"CO(g)": 19, "H2(g)": 7.2, "HCN(g)": 1.2}, "left_after_its_purge": {"CHCHC*": 4.1, "C2*": 0.14, "CH*": 0.054}}, {"dose": "(CH3)2NNH2", "gases_given_off_less_taken_up": {"H2(g)": 110, "CH3NCH2(g)": 93, "NH3(g)": 43, "HCN(g)": 34, "C2H2(g)": 0.21}, "left_after_its_purge": {"N*": 4.3, "C*": 0.91, "CH*": 0.68, "CNH*": 0.63, "CN*": 0.57}}]}, "simulated_window_up_to_400_°C": {"rev-vdW-DF2": "none", "r²SCAN+rVV10": "none", "optB88-vdW": "none", "RPBE": "none", "self-limited growth, without the window's other conditions": {"rev-vdW-DF2": "250 °C", "r²SCAN+rVV10": "275 °C", "optB88-vdW": "225 °C", "RPBE": "175 °C"}}}